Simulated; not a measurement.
{"formula": "KAsF6", "space_group": "R-3m", "property": "large polarons", "method": {"name": "r²SCAN, by Fröhlich's model and Feynman's solution of it, from the band masses, the Born charges and the vibrations at Γ", "program": "dft", "known_error": "In our tests on six simple semiconductors and halides, the electrons' coupling lay within 20% of the value that follows from measurements in five (listed by Devreese, arXiv:cond-mat/0004497) and was half of it in CuCl (whose measured phonon we took from memory), and holes, edges of d or f bands and compounds of Pb, Bi or Po weren't tested."}, "notes": ["Spin–orbit coupling is left out. Where an edge is made of the levels of As, other than s levels, it can change that carrier's mass severalfold, and the other values change with the mass.", "Masses are in electron masses, at the polar phonons' energy from each band edge, and α is the Fröhlich coupling. The model leaves out short-range forces, which can trap a carrier whatever its α.", "The remaining notes are on the crystal's structure and ground state.", "A measured crystal that otherwise matches it is reported with a distortion to a lower symmetry, which the calculated one lacks.", "The gap of a halide in r²SCAN is typically 25 to 35% too narrow, by our tests."], "caution": "Some of these results are doubtful; see the notes after them.", "structure": {"cell": {"a": 7.376, "c": 7.153}, "sites": [["K", "3a", 0, 0, 0], ["As", "3b", 0, 0, 0.5], ["F", "18h", 0.1104, 0.8896, 0.6424]], "relaxed_in": "r²SCAN", "starting_structure": "a calculated one from the Materials Project"}, "values": {"electron_frohlich_coupling": null, "electron_polaron_binding_meV": null, "electron_polaron_mass_m_e": null, "hole_frohlich_coupling": null, "hole_polaron_binding_meV": null, "hole_polaron_mass_m_e": null, "mean_longitudinal_polar_phonon_meV": null}, "ground_state": {"method": "r²SCAN", "program": "dft", "energy_above_hull_meV_per_atom": 0, "magnetic_order": "none"}, "notes_on_the_results": {"notes": ["A vibration at Γ is imaginary, at 39i cm⁻¹, so the crystal would distort. That vibration's kinetic energy is 100% F.", "ε∞ is 1.95. What follows is for the undistorted crystal, and leaves out any vibration that stays imaginary with the long wave's own field. By the others, 1/ε∞ − 1/ε₀, as a mean over directions, is 0.314. The longitudinal polar modes that screen most lie between 15 and 91 meV. One mean stands for them only roughly. Of all this, only ε∞ counts as a value.", "Electrons, at Γ: the conductivity mass is 0.86, and α uses ⟨√m⟩² = 0.86. Summed over the polar modes, α is 6.36, and with a mean phonon of 33 meV the length √(ħ/2mω) is 11.6 Å. The polaron is bound by 235 meV, and its mass is 7.5. The polaron's binding and mass are unsure, since so strongly coupled a carrier may well trap itself and hop, which a large polaron's model doesn't describe. None of these numbers for the electrons counts as a value, since the crystal would distort.", "Holes, at Γ: the conductivity mass is 3.8, and α uses ⟨√m⟩² = 4.0. Summed over the polar modes, α is 13.59, and with a mean phonon of 33 meV the length √(ħ/2mω) is 5.4 Å. The polaron is bound by 739 meV, and its mass is 2800. The polaron's binding and mass are unsure, since so strongly coupled a carrier may well trap itself and hop, which a large polaron's model doesn't describe. None of these numbers for the holes counts as a value, since the crystal would distort."]}, "run_times": {"this_property": ["r²SCAN DFPT Γ-point phonons, permittivity and Born charges with their ground state (8 atoms, 100 k-points, further k-points of its own for the field's response): 16 s on 16 vCPUs (AMD EPYC).", "r²SCAN single point with band energies (8 atoms, 100 k-points, bands at 56 k-points): 9 s on 4 vCPUs (Intel Xeon).", "Together these used 4.9 vCPU-minutes."]}}